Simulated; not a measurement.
{"formula": "Cs2RbGaO3", "space_group": "C2/m", "property": "refractive index and optical absorption", "method": {"name": "r²SCAN by independent particles, moved to HSE06's gap, without excitons, local fields, phonons or spin–orbit coupling", "program": "dft", "known_error": "In our tests on 54 crystals with direct gaps over 1.2 eV, it missed the refractive index measured below the gap by 3% on average, while Abbe numbers were about a quarter too high, and absorption near the edge was often only half the measured."}, "notes": ["The remaining notes are on the crystal's structure and ground state.", "The gap in r²SCAN is typically 20 to 30% too narrow, by our tests."], "values": {"refractive_index_at_long_wavelengths": 1.77, "electronic_permittivity": 3.13, "refractive_index_at_589_nm": 1.8, "refractive_index_at_589_nm_by_polarisation": {"at 32° from a": 1.77, "along b": 1.81, "at 48° from c": 1.83}, "birefringence_at_long_wavelengths": 0.047, "birefringence_at_589_nm": 0.052, "abbe_number": 32, "onset_of_direct_absorption_at_1_per_μm_eV": 4.48, "onset_above_band_gap_eV": 0.32, "onset_of_direct_absorption_at_10_per_μm_eV": 5.1, "direct_absorption_at_589_nm_per_μm": 0, "efficiency_of_an_ideal_solar_cell_0.5_μm_thick_by_direct_absorption_percent": 0.0}, "structure": {"cell": {"a": 7.41, "b": 11.827, "c": 7.432, "beta": 105.67}, "sites": [["Cs", "4g", 0, 0.2343, 0], ["Cs", "4i", 0.1364, 0, 0.3442], ["Rb", "4h", 0, 0.2862, 0.5], ["Ga", "4i", 0.3543, 0, 0.8368], ["O", "4i", 0.3756, 0, 0.1011], ["O", "8j", 0.2449, 0.1286, 0.7142]], "relaxed_in": "r²SCAN", "starting_structure": "a calculated one, made by putting other elements into a structure from the Materials Project or the Crystallography Open Database and relaxing it with the learned potential PET-OMat"}, "ground_state": {"method": "r²SCAN", "program": "dft", "energy_above_hull_meV_per_atom": 10, "magnetic_order": "none"}, "notes_on_the_results": {"notes": ["Every transition is moved up by 0.87 eV, which makes the least direct gap 4.16 eV, as in HSE06. That is also its band gap.", "The transition across r²SCAN's least direct gap, at Γ, is forbidden or nearly so: its Kane energy 2|p|²/m is under 0.01 eV. The first transition at that point whose mean Kane energy is 1 eV or more lies 0.32 eV higher.", "Direct absorption that is under 1 per μm, but can still matter in a thick piece, begins at the least direct gap of 4.16 eV.", "The polarisations' onsets lie close together: their spread, from where one reaches 1 per μm to where all do, is 0.04 eV.", "Up to 11 eV, the mean ε₂, smoothed by 0.1 eV, has peaks of 3.0 at 6.6 eV, 2.8 at 7.5 eV and 2.2 at 8.4 eV.", "The onsets share the error of HSE06's gap. In our tests on crystals other than halides to which it gave 4 to 6 eV, HSE06 missed 14 measured band gaps by 0.4 eV on average, nearly always too narrow, and 28 edges of absorption by as much, either way."]}, "run_times": {"this_property": ["HSE06 single point with band energies (14 atoms, 3×3×3 k-mesh, bands at 7 k-points): 31 s on 16 vCPUs (Intel Xeon).", "r²SCAN single point with independent-particle optics (14 atoms, 60 k-points, 30-point k-mesh for the optics, 117 bands, k·p interpolation between the k-points): 69 s on 4 vCPUs (Intel Xeon).", "r²SCAN single point with independent-particle optics (14 atoms, 60 k-points, 1 k-point for the optics, 27 empty bands): 30 s on 4 vCPUs (Intel Xeon).", "Together these used 15 vCPU-minutes."]}}